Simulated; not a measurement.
{"formula": "Pd2OCl2", "space_group": "I4_1/amd", "property": "surface energy and band edges", "of": {"face": "(1 0 1)", "termination": "half a plane of Pd, with Cl at 0.41 Å beneath it as cut"}, "method": {"name": "r²SCAN on a slab, with HSE06 for the band edges that are marked so", "program": "dft", "known_error": "In our tests on ten faces, ionisation energies were on average 0.4 eV off in HSE06 and 0.8 in r²SCAN, and up to 1.1 and 1.7 too low (MgO), and seven faces' affinities 0.3 and 0.4 eV off on average, and up to 0.9 and 1.2; the surface energy is untested."}, "notes": ["The band edges are the crystal's own, and leave out the face's states in the gap.", "The cut leaves half of one plane on each side, and a face that ends in a whole plane can have very different values.", "The cut breaks 2.7 Pd–Cl (2.34 Å) and 2.7 Pd–O (2.01 Å) bonds per nm², for the two new faces together.", "The slab is bare and stoichiometric. A learned potential (PET-OMat) chose its cut and starting positions, from which r²SCAN relaxed it, with its middle held. A reconstruction may have been missed."], "caution": "The crystal's structure or ground state is in some doubt; see the notes after the results.", "structure": {"origin_choice": 2, "cell": {"a": 6.368, "c": 9.879}, "sites": [["Pd", "8c", 0, 0, 0], ["O", "4a", 0, 0.75, 0.125], ["Cl", "8e", 0, 0.25, 0.1735]], "relaxed_in": "r²SCAN", "starting_structure": "a calculated one from the Materials Project", "slab": {"atoms": 80, "thickness_A": 21.4, "surface_cell": {"a": 6.68, "b": 11.21, "gamma": 93.2}}}, "values": {"surface_energy_J_per_m2": 0.66, "ionisation_energy_eV": 6.35, "electron_affinity_eV": 5.31, "ionisation_energy_hse06_eV": 6.95, "electron_affinity_hse06_eV": 4.46, "gap_at_face_eV": 0.12, "filled_surface_states_above_valence_top_eV": 0.14, "empty_surface_states_below_conduction_bottom_eV": 0.78, "tensile_surface_stress_averaged_over_directions_N_per_m": 0.2, "outer_atoms_move_out_from_slab_middle_A": {"Pd": -0.45}}, "ground_state": {"method": "r²SCAN", "program": "dft", "energy_above_hull_meV_per_atom": 26, "magnetic_order": "none"}, "notes_on_the_results": {"notes": ["Another cut of this face gives 0.59 J/m², as the mean of its two sides.", "The remaining notes are on the crystal's structure and ground state.", "In our tests on compounds of Rh, Ir, Pd, Pt or Au with oxygen or a halogen, so narrow a gap in r²SCAN was typically 45 to 65% narrower than HSE06's, which may itself be too wide."]}, "run_times": {"this_property": ["The learned potential PET-OMat, first guess at the structure, which DFT may not use (10 atoms): 8 s on 4 vCPUs (Intel Xeon).", "The learned potential PET-OMat, screening and relaxations of candidate slabs, 4 runs (at most 128 atoms): from 81 s (1 face) to 9.2 min (12 faces) on 16 vCPUs, summing to 15 min.", "r²SCAN relaxation in a fixed cell, 8 runs (cell with vacuum): from 22 s (30 atoms, 9 k-points, 5 steps) to 2.3 min (80 atoms, 8 k-points, 6 steps) on 16 vCPUs (Intel Xeon), summing to 9.3 min.", "r²SCAN single point, 14 runs: from 17 s (60 atoms, 6 k-points, cell with vacuum) to 1.8 min (60 atoms, 20 k-points, cell with vacuum) on 16 vCPUs, summing to 12 min.", "r²SCAN single point, 8 runs: from 14 s (10 atoms, 80 k-points) to 83 s (40 atoms, 6 k-points, cell with vacuum) on 4 vCPUs (Intel Xeon), summing to 5.0 min.", "r²SCAN single point with band energies, 4 runs (cell with vacuum): from 78 s (40 atoms, 25 k-points, bands at 13 k-points) to 3.5 min (80 atoms, 15 k-points, bands at 17 k-points) on 16 vCPUs (Intel Xeon), summing to 7.9 min.", "r²SCAN single point with band energies (10 atoms, 75 k-points, bands at 1 k-point): 10 s on 4 vCPUs (Intel Xeon).", "HSE06 single point with band energies (10 atoms, 75 k-points, bands at 4 k-points): 30 s on 16 vCPUs (Intel Xeon).", "HSE06 single point, 4 runs (cell with vacuum): from 73 s (30 atoms, 9 k-points) to 6.2 min (60 atoms, 6 k-points) on 16 vCPUs (Intel Xeon), summing to 11 min.", "Together these used 15 vCPU-hours.", "These runs were for 5 cuts of its faces together."]}}